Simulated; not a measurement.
{"formula": "Pd5Au2Sn", "space_group": "I4/mmm", "property": "electric field gradients and quadrupole couplings", "method": {"name": "r²SCAN", "program": "our DFT code", "known_error": "These runs use's own PAW data, which differ from the ground state's."}, "notes": ["The gradients are for atoms at rest. Vzz is the tensor's principal value of largest size. A coupling is the size of eQVzz/h, for the isotope's tabulated quadrupole moment Q (Stone, IAEA, INDC(NDS)-0833, 2021). A site's number counts its element's sites in the structure's order.", "Spin–orbit coupling is left out, which can move the gradients at and beside Au and Sn. In our tests it moved some heavy elements' by next to nothing, and Bi's in Bi₂Se₃ by over half."], "caution": "Some of these results are doubtful; see the notes after them.", "values": {"sites": {"Pd1": {"Vzz_1e21_V_per_m2": -6.61, "asymmetry": 0.0, "isotope": "105Pd", "quadrupole_coupling_size_MHz": 105, "highest_NQR_line_MHz": 31.6}, "Pd2": {"Vzz_1e21_V_per_m2": -4.62, "asymmetry": 0.01, "isotope": "105Pd", "quadrupole_coupling_size_MHz": 73.8, "highest_NQR_line_MHz": 22.1}, "Au": {"Vzz_1e21_V_per_m2": 2.65, "asymmetry": 0.0, "Vzz_axis": "along c", "isotope": "197Au", "quadrupole_coupling_size_MHz": 35.1, "highest_NQR_line_MHz": 17.5}, "Sn": {"Vzz_1e21_V_per_m2": -3.84, "asymmetry": 0.0}}}, "structure": {"cell": {"a": 4.124, "c": 15.127}, "sites": [["Pd", "2a", 0, 0, 0], ["Pd", "8g", 0, 0.5, 0.1221], ["Au", "4e", 0, 0, 0.2487], ["Sn", "2b", 0, 0, 0.5]], "relaxed_in": "r²SCAN", "starting_structure": "a calculated one from the Alexandria database"}, "ground_state": {"method": "r²SCAN", "program": "our DFT code", "energy_above_hull_meV_per_atom": 0, "magnetic_order": "none"}, "notes_on_the_results": {"notes": ["By Löwdin's projections in our DFT code, Au's d orbitals hold 9.74 electrons, and dxy + dx²−y² − (dxz + dyz)/2 − dz² is +0.01, with z along the axis of Vzz. These counts move charge from anions to cations, so they compare only between sites with like neighbours, and to about 0.03 electron. A positive imbalance makes Vzz more positive, but uneven p orbitals, which aren't counted, often outweigh it.", "The gradient at Pd1 and Pd2 is what is left of large parts that cancel. In our repeats of gradients over 0.3 × 10²¹ V/m² that passed our other checks, our DFT code's and VASP's sizes differed by over a quarter at 3 of 36 sites of Pd.", "The gradient at Au is less sure than the known error says. Those of linear gold(I) were 11 to 38% too small, and those of square-planar gold(III) up to 1.9 mm/s off, most of all where the measured one is near zero.", "At Pd1, Pd2 and Sn, a coarser mesh of k-points may change the gradient by up to a quarter, or by 0.04 × 10²¹ V/m² where it is small."]}, "run_times": {"this_property": ["Our DFT code, r²SCAN single point with electric field gradients (8 atoms, 3,087 k-points): 2.0 min on 4 vCPUs (Intel Xeon).", "Our DFT code, r²SCAN single point with electric field gradients on a coarser k-mesh as a check (8 atoms, 1,728 k-points): 45 s on 4 vCPUs (Intel Xeon).", "Our DFT code, r²SCAN single point (8 atoms, 800 k-points): 26 s on 4 vCPUs (AMD EPYC).", "Together these used 13 vCPU-minutes."]}}